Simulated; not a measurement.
{"formula": "SrLa2Ni", "space_group": "R3m", "property": "relaxed structure and formation energy", "method": {"name": "r²SCAN", "program": "dft", "known_error": "On alloys and other crystals with few anions or none in our tests, it missed measured formation enthalpies by 0.05 eV per atom and volumes by 1.5% on average. Its competing phases and elements may have used any of our builds. Put on one zero, their energies agreed within 0.13 meV per atom in nine of ten, but about one magnetic run in fifty ended in another state."}, "notes": ["A learned potential took the relaxation's first steps, and DFT finished it. No distortion of lower symmetry was looked for, except any that an order of spins or orbitals brings, so the crystal may be unstable against one.", "The hull is built from a list of measured and predicted phases of these elements, in the same method. Most of those were relaxed by a learned potential and then loosely by DFT, which in a few left the potential's cell as it was.", "In our tests the cohesive energies of 22 transition metals missed by 0.4 eV per atom on average, and a compound carries its elements' errors in proportion.", "The states at the Fermi level are averaged over about 0.1 eV.", "A label such as La1 counts that element's sites, in the structure's order.", "Our list of phases has no other structure of this formula, so none was compared."], "caution": "Some of these results are doubtful; see the notes after them.", "structure": {"cell": {"a": 4.165, "c": 30.291}, "sites": [["Sr", "3a", 0, 0, 0], ["La", "3a", 0, 0, 0.2176], ["La", "3a", 0, 0, 0.4516], ["Ni", "3a", 0, 0, 0.8354]], "relaxed_in": "r²SCAN", "before_relaxation": {"source": "a calculated one from the Alexandria database", "space_group": "R3m", "cell": {"a": 4.147, "c": 30.207}, "sites": [["Sr", "3a", 0, 0, 0], ["La", "3a", 0, 0, 0.2186], ["La", "3a", 0, 0, 0.4512], ["Ni", "3a", 0, 0, 0.8353]]}}, "values": {"formation_energy_eV_per_atom": -0.086, "energy_above_hull_meV_per_atom": 72, "cohesive_energy_eV_per_atom": 3.66, "band_gap_eV": 0.0, "states_at_fermi_level_per_eV_per_atom": 0.96, "unenhanced_sommerfeld_coefficient_mJ_per_K2_per_mol_of_atoms": 2.27, "density_g_per_cm3": 4.64, "volume_Å3_per_atom": 37.92, "magnetic_order": "ferromagnetic", "kind_of_order_is_decided_in_this_method": false, "net_moment_μB_per_formula_unit": 0.67, "dimensions_of_bonding": 3, "is_polar": true, "nearest_neighbours_Å": {"La–Ni": 2.82, "Sr–Sr": 4.16}, "neighbours": {"Sr": "6 Sr at 4.16 Å and 6 La (3 at 4.25 and 3 at 4.32 Å) [anticuboctahedron]", "La1": "3 Ni at 2.82 Å, 9 La (3 at 3.85 and 6 at 4.16 Å) and 3 Sr at 4.25 Å", "La2": "3 Ni at 2.85 Å, 9 La (3 at 3.85 and 6 at 4.16 Å) and 3 Sr at 4.32 Å", "Ni": "6 La (3 at 2.82 and 3 at 2.85 Å) [octahedron, angles 86 to 95°]"}, "lowest_mixture_of_other_formulas": [{"formula": "La7Ni3", "space_group": "P6_3mc", "share_of_atoms": 0.625, "formation_energy_eV_per_atom": -0.2, "structure_is_from": "the Materials Project"}, {"formula": "Sr", "share_of_atoms": 0.25}, {"formula": "LaNi", "space_group": "Cmcm", "share_of_atoms": 0.125, "formation_energy_eV_per_atom": -0.264, "structure_is_from": "the Materials Project"}], "energy_above_that_mixture_meV_per_atom": 72}, "notes_on_the_results": {"notes": ["The formation energy is relative to fcc Sr (ferromagnetic in r²SCAN, unlike the real metal; the moments lower that metal by about 8 meV per Sr atom), double hcp La and ferromagnetic fcc Ni.", "The magnetic order is undecided, since a rougher run with opposed spins, which are slight within the atomic spheres, ended near or below parallel spins and wasn't followed up. DFT often gives a metal weak moments that the real one lacks, so this one's may not be real."]}, "run_times": {"relaxation_and_ground_state": ["The learned potential PET-OMat, first guess at the structure, which DFT may not use (4 atoms): 11 s on 4 vCPUs (AMD EPYC).", "r²SCAN single point, 7 runs: from 17 s (4 atoms, 392 k-points, light settings) to 2.8 min (4 atoms, 392 k-points, spin-polarised, light settings) on 4 vCPUs (Intel Xeon), summing to 7.5 min.", "r²SCAN single point (8 atoms, 196 k-points, spin-polarised, light settings): 48 s on 16 vCPUs (Intel Xeon).", "r²SCAN relaxation, 4 runs (4 atoms): from 19 s (338 k-points, spin-polarised, 5 steps) to 1.7 min (1,728 k-points, spin-polarised, 3 steps) on 16 vCPUs, summing to 3.1 min.", "r²SCAN relaxation (4 atoms, 338 k-points, 5 steps): 41 s on 4 vCPUs (Intel Xeon).", "r²SCAN single point with band energies (4 atoms, 1,728 k-points, bands at 180 k-points, spin-polarised): 65 s on 16 vCPUs (AMD EPYC).", "Together these used 1.9 vCPU-hours."]}}